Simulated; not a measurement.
{"formula": "Ag8GeS6", "space_group": "Pna2_1", "property": "point defect", "of": {"defect": "S on Ge's site"}, "method": {"name": "HSE06 supercell at one k-point, with the atoms held where r²SCAN left them after a search in PBEsol, and corrected for its size", "program": "VASP 6.6.1, with our DFT code for the band gap and the permittivities, and pydefect 0.10.1 for the correction"}, "notes": ["Only the nearest neighbours are listed, so longer bonds may be left out.", "The remaining notes are on the crystal's structure and ground state.", "r²SCAN puts Cu's and Ag's filled d levels too high, so such a compound's gap is typically 0.6 to 1.1 eV too narrow, and can close."], "caution": "Some of these results are doubtful; see the notes after them.", "values": {"host_band_gap_eV": 1.53, "stable_charges": [2, 1, 0], "further_charges_may_be_stable": true, "transition_levels": [{"charges": "+2/+1", "above_valence_band_eV": 0.49, "below_conduction_band_eV": 1.04}, {"charges": "+1/0", "above_valence_band_eV": 0.55, "below_conduction_band_eV": 0.99}]}, "structure": {"cell": {"a": 15.187, "b": 7.489, "c": 10.618}, "sites": [["Ag", "4a", 0.0137, 0.0175, 0], ["Ag", "4a", 0.059, 0.2337, 0.2236], ["Ag", "4a", 0.0683, 0.5725, 0.9048], ["Ag", "4a", 0.0911, 0.6064, 0.5825], ["Ag", "4a", 0.1324, 0.2698, 0.7582], ["Ag", "4a", 0.2234, 0.0057, 0.9714], ["Ag", "4a", 0.2305, 0.8765, 0.5755], ["Ag", "4a", 0.2407, 0.6353, 0.7945], ["Ge", "4a", 0.1234, 0.7317, 0.2372], ["S", "4a", 0.004, 0.7274, 0.1164], ["S", "4a", 0.1139, 0.8259, 0.7549], ["S", "4a", 0.1204, 0.2709, -0.0056], ["S", "4a", 0.1217, 0.4942, 0.3631], ["S", "4a", 0.1276, 0.9727, 0.3612], ["S", "4a", 0.2402, 0.7286, 0.1125]], "relaxed_in": "r²SCAN", "starting_structure": "a measured one from the Crystallography Open Database"}, "ground_state": {"method": "r²SCAN", "program": "our DFT code", "energy_above_hull_meV_per_atom": 0, "magnetic_order": "none"}, "notes_on_the_results": {"notes": ["Charges from +2 to 0 were calculated, in a supercell of 120 atoms whose images lie 13.0 Å apart. There, at one mean-value k-point, away from Γ, VASP relaxed twelve defect structures with PBEsol, and then, with r²SCAN, the best at each charge that the defect held. A relaxation stops, often at its first step in the second functional, once it is predicted to gain under 4 meV more in the first or 8 meV in the second, and that gain is counted. One that runs out of steps may have up to 50 meV left. The size correction (after Kumagai and Oba) uses a static permittivity taken as 13.6 to 17.6 by axis. In our DFT code's perturbation theory with r²SCAN a polar vibration is too near zero in frequency to fix the permittivity, and that vibration is taken as real and very soft.", "VASP then ran HSE06 on three of the defect's structures and on the perfect cell, with the atoms held. Those are the states that were stable in r²SCAN or might become so, and the hybrid hasn't tested any other charge. The valence-band top is the perfect cell's highest level, moved by r²SCAN's step from its k-point to the true top, and the gap of 1.5 eV is HSE06's by our DFT code.", "As the Fermi level rises through the gap, the defect's charge goes from +2 to +1, then 0. (+2/+1) lies 0.49 eV above the valence-band top and 1.04 eV below the conduction-band bottom. (+1/0) lies 0.55 eV above the valence-band top and 0.99 eV below the conduction-band bottom. No negative state was found to be stable in the gap.", "Counting from the valence-band top, the study from r²SCAN's energies, in the same gap, has (+2/+1) at 0.37 eV; (+1/0) at 0.60 eV.", "At a charge of +2, it has 4 S at 2.03 to 2.09 Å, where Ge had 4 S at 2.22 Å. At a charge of +1, with one unpaired electron and 60% of the atoms' spin on one S, it has 3 S at 2.04 to 2.10 Å, where Ge had 4 S at 2.22 Å (of which 1 S is now 2.75 Å away), and lies 0.3 Å off the site. At a charge of 0, it has 3 S at 2.06 to 2.12 Å, where Ge had 4 S at 2.22 Å (of which 1 S is now 3.11 Å away), and 2 Ag atoms have moved 0.7 to 0.8 Å off their sites.", "No run was made at a negative charge, since the search stops where PBEsol shows no level of the defect's own for more electrons, so such a state isn't ruled out.", "The charge +1 is stable by only 0.03 eV, which is within this method's error, so it may not be stable at all."], "on_the_method": {"known_error": "This sort of defect wasn't checked systematically, but donors' levels deeper than 0.1 eV were 0.3 eV from measured ones on average, and anion vacancies' 0.5 eV."}}, "run_times": {"this_property": ["Our DFT code, r²SCAN single point (60 atoms, 12 k-points): 22 s on 16 vCPUs (AMD EPYC).", "Our DFT code, HSE06 single point (60 atoms, 4 k-points): 5.1 min on 32 vCPUs (AMD EPYC).", "Our DFT code, r²SCAN single point with band energies (60 atoms, 16 k-points, bands at 4 k-points): 32 s on 16 vCPUs (AMD EPYC).", "Our DFT code, r²SCAN DFPT Γ-point phonons, permittivity and Born charges with their ground state (60 atoms, 24 k-points, 90-point k-mesh for the density and further k-points of its own for the field's response): 20 min on 32 vCPUs (AMD EPYC).", "pydefect, finite-size charge corrections, 11 runs: 2 to 4 s each on 4 vCPUs, summing to 27 s.", "Its runs, timed or not, include those on the perfect crystal, and the semilocal search for the defect's structures."]}}